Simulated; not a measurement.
{"formula": "C2H18N8O8P2", "space_group": "P-1", "property": "Seebeck coefficient against doping and temperature", "of": {"carriers": "holes"}, "method": {"name": "Boltzmann equation at a constant relaxation time, on r²SCAN's bands with spin–orbit coupling and without rVV10", "program": "The DFT code and BoltzTraP2 26.3.1", "known_error": "In our only tests with gaps over 1 eV in r²SCAN, on three oxides and TiCoSb, whose gaps reach 2.2 eV, it fell short of all 14 measured coefficients, typically by a third."}, "notes": ["BoltzTraP2 interpolated the bands from 201 k-points that symmetry leaves distinct, and misses further points near the edges by about 1 meV.", "Each mass is that of one parabolic band with as many holes and the same conductivity or Seebeck coefficient.", "While one sign of carrier conducts, the coefficient depends on how the relaxation time changes with energy, and not on its length. The second set of values has scattering in proportion to the density of states, which in doped crystals missed measurements by more, nearly always falling short, and sometimes had the wrong sign.", "The highest power factor is sought among the dopings of 10¹⁷ to 10²¹ per cm³ that give the coefficient the carriers' own sign, and leave the Fermi level within 0.5 eV of the gap.", "Doping only moves the Fermi level in the static crystal's bands, which is crude at 10²¹ per cm³. Phonon drag and polarons are left out, and whether the crystal can be so doped or so heated isn't calculated.", "The remaining notes are on the crystal's structure and ground state.", "The gap in r²SCAN+rVV10 is typically 20 to 30% too narrow, by our tests."], "caution": "Some of these results are doubtful; see the notes after them.", "values": {"net_doping_per_cm3": [1e+18, 1e+19, 1e+20, 1e+21], "seebeck_coefficient_microvolt_per_K": {"300 K": [666, 467, 270, 86], "600 K": [724, 526, 327, 130], "900 K": [748, 550, 351, 148]}, "seebeck_coefficient_with_scattering_by_density_of_states_microvolt_per_K": {"300 K": [640, 442, 247, 71], "600 K": [712, 513, 316, 127], "900 K": [743, 545, 346, 148]}, "seebeck_coefficient_by_axis_microvolt_per_K": {"best conducting": {"300 K": [673, 475, 278, 98], "600 K": [738, 539, 341, 145], "900 K": [760, 562, 363, 159]}, "second": {"300 K": [655, 456, 258, 60], "600 K": [694, 496, 296, 87], "900 K": [713, 515, 315, 107]}, "third": {"300 K": [615, 417, 222, 59], "600 K": [692, 494, 297, 117], "900 K": [768, 570, 374, 204]}}, "conductivity_over_relaxation_time_1e18_per_ohm_m_s": {"300 K": [0.0082, 0.082, 0.81, 7.2], "600 K": [0.0071, 0.071, 0.7, 6.3], "900 K": [0.0061, 0.061, 0.6, 5.4]}, "conductivity_over_relaxation_time_by_axis_1e18_per_ohm_m_s": {"best conducting": {"300 K": [0.016, 0.16, 1.6, 15], "600 K": [0.015, 0.15, 1.5, 14], "900 K": [0.013, 0.13, 1.3, 13]}, "second": {"300 K": [0.0087, 0.087, 0.85, 6.7], "600 K": [0.0064, 0.063, 0.62, 4.8], "900 K": [0.0047, 0.046, 0.45, 3.5]}, "third": {"300 K": [0.00038, 0.0038, 0.035, 0.2], "600 K": [0.00023, 0.0023, 0.022, 0.16], "900 K": [0.00019, 0.0019, 0.018, 0.16]}}, "fermi_level_below_the_valence_band_top_eV": {"300 K": [-0.14, -0.08, -0.02, 0.08], "600 K": [-0.33, -0.21, -0.09, 0.06], "900 K": [-0.54, -0.36, -0.18, 0.03]}, "conductivity_mass_in_electron_masses": {"300 K": [3.4, 3.4, 3.5, 3.9], "600 K": [4.0, 4.0, 4.0, 4.5], "900 K": [4.6, 4.6, 4.7, 5.2]}, "seebeck_mass_in_electron_masses": {"300 K": [3.8, 3.8, 3.7, 3.0], "600 K": [3.0, 3.0, 2.9, 2.5], "900 K": [2.4, 2.4, 2.4, 2.0]}, "highest_power_factor_over_relaxation_time_1e10_W_per_m_K2_s": {"300 K": 7.5, "600 K": 12, "900 K": 13}, "doping_at_that_power_factor_per_cm3": {"300 K": 3e+20, "600 K": 5e+20, "900 K": 6e+20}, "seebeck_coefficient_at_that_power_factor_microvolt_per_K": {"300 K": 170, "600 K": 182, "900 K": 193}, "gap_of_these_bands_eV": 5.68}, "structure": {"cell": {"a": 6.736, "b": 6.649, "c": 7.363, "alpha": 84.74, "beta": 80.24, "gamma": 81.77}, "sites": [["C", "2i", 0.0567, 0.2425, 0.4457], ["H", "1a", 0, 0, 0], ["H", "1d", 0.5, 0, 0], ["H", "2i", 0.0752, 0.2329, 0.7211], ["H", "2i", 0.0888, 0.2382, 0.1655], ["H", "2i", 0.22, 0.7055, 0.6319], ["H", "2i", 0.221, 0.7159, 0.3945], ["H", "2i", 0.3142, 0.2156, 0.26], ["H", "2i", 0.4119, 0.3314, 0.6163], ["H", "2i", 0.4132, 0.086, 0.6369], ["H", "2i", 0.444, 0.488, 0.8447], ["P", "2i", 0.2874, 0.7487, 0.9995], ["O", "2i", 0.0572, 0.8239, 0.0336], ["O", "2i", 0.3086, 0.5829, 0.8544], ["O", "2i", 0.3624, 0.6537, 0.1741], ["O", "2i", 0.4071, 0.9213, 0.9067], ["N", "2i", 0.1536, 0.2425, 0.5897], ["N", "2i", 0.1608, 0.2318, 0.2765], ["N", "2i", 0.1454, 0.7494, 0.5231], ["N", "2i", 0.3668, 0.2147, 0.5606]], "relaxed_in": "r²SCAN+rVV10", "starting_structure": "a calculated one from the Materials Project"}, "ground_state": {"method": "r²SCAN+rVV10", "program": "dft", "energy_above_hull_meV_per_atom": 96, "magnetic_order": "none"}, "notes_on_the_results": {"notes": ["The bands have a gap of 5.68 eV, against a gap of 5.68 eV without spin–orbit coupling. Without spin–orbit coupling the ground state has a narrower gap, of 5.57 eV, but these bands' own was kept.", "Within 0.3 eV of their top, the valence bands have maxima at the zone-boundary point k = (0.5, 0, 0) (one valley). Here k is in the reciprocal axes of the conventional cell. Valleys with a barrier of under 15 meV between them count as one.", "The values without an axis are for grains of all orientations side by side. In so low a symmetry the axes are the conductivity's principal ones, which are found anew at each doping and temperature. It can conduct under 5% as well along the third as it does at best, so the coefficient there is of little use."]}, "run_times": {"this_property": ["r²SCAN single point, 2 runs (38 atoms): 7 s (36 k-points) and 15 s (140 k-points) on 16 vCPUs (AMD EPYC).", "r²SCAN single point with band energies, 2 runs (38 atoms, 36 k-points): 8 s (bands at 37 k-points) and 17 s (bands at 125 k-points) on 16 vCPUs (AMD EPYC).", "r²SCAN+SOC single point with band energies, 2 runs (38 atoms, 36 k-points): 25 s (bands at 71 k-points) and 2.1 min (bands at 170 k-points) on 16 vCPUs.", "BoltzTraP2, band interpolation and Boltzmann transport (38 atoms, 13 bands, 201 irreducible k-points): 5 s on 4 vCPUs (AMD EPYC).", "BoltzTraP2, band interpolation and search for valleys (38 atoms, 13 bands, 201 irreducible k-points): 2 s on 4 vCPUs (AMD EPYC).", "Together these used 54 vCPU-minutes."]}}